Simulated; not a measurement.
{"formula": "Zn4SeS3", "space_group": "P-43m", "property": "a dopant's or impurity's charge states, levels and formation energy", "of": {"defect": "C on Zn's site"}, "series": ["Guests on Zn's site in Zn4SeS3 (P-43m)", "C on Zn's site in different crystals"], "results": {"r²SCAN": {"method": {"name": "r²SCAN supercell at one k-point, searched from several starting structures in PBEsol, corrected for its size, and set against HSE06's band edges, with the energies of the states that are stable or nearly so from a larger supercell of 96 atoms", "program": "VASP 6.6.1 for the supercells and the alignment of the band edges, and our DFT code for the host's permittivities, gap in HSE06 and competing phases, with our own scripts for the search, the relaxations and the size correction", "known_error": "As it's run here, against 16 measured levels of s and p elements on a site (12 in Si or Ge), this method was 0.09 eV off on average, or 7% of the gap (34% at worst), where guessing mid-gap is 31% off. That passed our mark. It gave no value for 2 more. The tests of the method as it's run here weren't blind: the calculation, and our rules for which values count, were refined after results on those cases had been seen, though nothing was fitted to them. Formation energies were checked only for 8 interstitial 3d metals in Si, and were 0.43 eV (16%) from measured ones on average, and mostly too low.", "formation_energies": "They are VASP's, all raised by 0.07 eV, which is our DFT code's difference from it on single points at a charge of +1, each with its own elements. That is because VASP's PAW files here are lighter."}, "values": {"host_band_gap_in_HSE06_eV": 3.03, "stable_charges": [2, 1, 0, -1, -2], "transition_levels": [{"charges": "+2/+1", "below_conduction_band_eV": 2.27}, {"charges": "+1/0", "above_valence_band_eV": 1.54, "below_conduction_band_eV": 1.5}, {"charges": "0/-1", "above_valence_band_eV": 1.59, "below_conduction_band_eV": 1.44}, {"charges": "-1/-2", "above_valence_band_eV": 2.58, "below_conduction_band_eV": 0.45}], "formation_energy_with_fermi_level_at_valence_band_top_eV": {"+2": 2.61, "+1": 3.37, "0": 4.91, "-1": 6.5, "-2": 9.08, "-3": 12.3}, "formation_energy_with_fermi_level_in_mid_gap_eV": 4.89, "growth_for_these_energies": {"favours_the_defect": "most", "chemical_potentials_from_elements_at_0_K_eV": {"C": 0.0, "Zn": -1.7}, "in_equilibrium_with": ["the phases into which the crystal would decompose, in its place", "elemental C", "elemental Se", "solid ZnSe from the Materials Project"]}, "unpaired_electrons": {"+2": 0, "+1": 1, "0": 0, "-1": 1, "-2": 0}, "capture_of_a_carrier": {"charge_before": 0, "captures": "hole", "zero_phonon_line_eV": 1.54, "relaxation_energy_eV": null, "mean_phonon_energy_meV": null, "huang_rhys_factor": null, "classical_barrier_to_nonradiative_capture_eV": null, "emission_peak_if_radiative_eV": null, "emission_width_at_300_K_eV": null}}, "bader_charges": {"method": "Bader's partition of r²SCAN's density in our DFT code, on VASP's structures and spins, in units of e. They are usually much smaller than formal charges.", "by_the_cell's_charge": {"+2": {"guest": -0.2, "atom_that_it_replaces": 0.94, "nearest_neighbours": [{"element": "Se", "count": 1, "mean_charge": -0.33, "in_the_perfect_crystal": -0.84}, {"element": "S", "count": 3, "mean_charge": -0.46, "in_the_perfect_crystal": -0.97}]}, "+1": {"guest": -0.36, "atom_that_it_replaces": 0.94, "nearest_neighbours": [{"element": "Se", "count": 1, "mean_charge": -0.28, "in_the_perfect_crystal": -0.84}, {"element": "S", "count": 2, "mean_charge": -0.39, "in_the_perfect_crystal": -0.97}]}, "0": {"guest": -1.19, "atom_that_it_replaces": 0.94, "nearest_neighbours": [{"element": "S", "count": 1, "mean_charge": 0.85, "in_the_perfect_crystal": -0.97}]}, "−1": {"guest": -1.09, "atom_that_it_replaces": 0.94, "nearest_neighbours": [{"element": "S", "count": 1, "mean_charge": 0.46, "in_the_perfect_crystal": -0.97}]}, "−2": {"guest": -0.9, "atom_that_it_replaces": 0.94, "nearest_neighbours": [{"element": "Zn", "count": 2, "mean_charge": 0.89, "in_the_perfect_crystal": 0.93}, {"element": "S", "count": 1, "mean_charge": -0.06, "in_the_perfect_crystal": -0.97}]}}}, "second_code": {"method": "Our DFT code repeated the stable states in r²SCAN as single points on VASP's structures and spins, with its own PAW files and its own energies of the elements. It then searched each for a lower electronic state, with the spin free and the atoms held. The structures, the band edges, any change in a larger supercell and any hydrogen-like estimate are taken from the first calculation, so those aren't checked.", "levels_above_valence_band": {"(+2/+1)": {"dft_eV": 0.8, "difference_as_percent_of_the_gap": 1.1}, "(+1/0)": {"VASP_eV": 1.54, "dft_eV": 1.53, "difference_as_percent_of_the_gap": -0.3}, "(0/−1)": {"VASP_eV": 1.59, "dft_eV": 1.61, "difference_as_percent_of_the_gap": 0.4}, "(−1/−2)": {"VASP_eV": 2.58, "dft_eV": 2.55, "difference_as_percent_of_the_gap": -1.0}}, "formation_energy_from_the_elements_in_mid_gap": {"VASP_eV": 6.53, "dft_eV": 6.59, "difference_as_percent": 1.0}, "search_by_charge": {"+2": "It found no state more than 0.05 eV lower.", "+1": "It found no state more than 0.05 eV lower.", "0": "It found no state more than 0.05 eV lower.", "−1": "It found no state more than 0.05 eV lower.", "−2": "It found no state more than 0.05 eV lower."}}, "g0w0": {"method": "Our DFT code ran G₀W₀ from r²SCAN, without spin–orbit coupling, on the host's own cell, with a k-mesh of 3×3×3, and on the defect's closed shells, with the supercell's 48 sites and one k-point. A closed shell's quasiparticle gives the level with the atoms held, and our own code corrects that for the cell's size, taking its charge as a point. VASP's energy of the relaxation that follows is added where an electron leaves, and subtracted where one arrives. A level that takes several electrons at once is the mean of its steps. These levels weren't converged in the cell's size or checked against measurements, and a d or f level can depend strongly on the functional from which G₀W₀ starts.", "host's_gap_eV": 3.4, "levels": {"(+2/+1)": {"r²SCAN's_level_as_percent_of_HSE06's_gap": 25, "G₀W₀'s_level_above_its_valence_band_eV": 1.17, "as_percent_of_its_gap": 34, "steps": [{"from_charge": 2, "to_charge": 1, "G₀W₀'s_level_with_the_atoms_held_eV": 2.39, "r²SCAN's_relaxation_energy_eV": 1.26, "change_in_a_larger_supercell_eV": 0.04}]}, "(+1/0)": {"r²SCAN's_level_as_percent_of_HSE06's_gap": 51, "G₀W₀'s_level_above_its_valence_band_eV": 1.6, "as_percent_of_its_gap": 47, "steps": [{"from_charge": 0, "to_charge": 1, "G₀W₀'s_level_with_the_atoms_held_eV": -0.04, "r²SCAN's_relaxation_energy_eV": 1.63, "change_in_a_larger_supercell_eV": 0.01, "doubt": "With the atoms held in the first supercell, the carrier may be mixed with its band, so this relaxation energy isn't settled, and the level is less sure."}]}, "(0/−1)": {"r²SCAN's_level_as_percent_of_HSE06's_gap": 53, "G₀W₀'s_level_above_its_valence_band_eV": 1.88, "as_percent_of_its_gap": 55, "steps": [{"from_charge": 0, "to_charge": -1, "G₀W₀'s_level_with_the_atoms_held_eV": 2.41, "r²SCAN's_relaxation_energy_eV": 0.53, "change_in_a_larger_supercell_eV": -0.01}]}, "(−1/−2)": {"r²SCAN's_level_as_percent_of_HSE06's_gap": 85, "G₀W₀'s_level_above_its_valence_band_eV": 2.86, "as_percent_of_its_gap": 84, "steps": [{"from_charge": -2, "to_charge": -1, "G₀W₀'s_level_with_the_atoms_held_eV": 2.33, "r²SCAN's_relaxation_energy_eV": 0.55, "change_in_a_larger_supercell_eV": -0.02}]}}}}, "HSE06": {"method": {"name": "HSE06 supercell at one k-point, with the atoms relaxed from where r²SCAN left them after a search in PBEsol, and from its own state with a further hole, and corrected for its size, with r²SCAN's changes of energy in a larger supercell of 96 atoms", "program": "Our DFT code, after the semilocal runs in VASP 6.6.1, with our own scripts for the search, the relaxations and the size correction", "known_error": "As it's run here, against 18 measured levels of s and p elements on a site (13 in Si or Ge), this method was 0.08 eV off on average, or 9% of the gap (36% at worst), and mostly too high, where guessing mid-gap is 32% off. That passed our mark. The tests of the method as it's run here weren't blind: the calculation, and our rules for which values count, were refined after results on those cases had been seen, though nothing was fitted to them."}, "values": {"host_band_gap_eV": 3.03, "stable_charges": [2, 1, -1, -2], "transition_levels": [{"charges": "+2/+1", "above_valence_band_eV": 0.98, "below_conduction_band_eV": 2.06}, {"charges": "+1/-1", "above_valence_band_eV": 1.75, "below_conduction_band_eV": 1.29}, {"charges": "-1/-2", "above_valence_band_eV": 2.56, "below_conduction_band_eV": 0.47}]}}, "DD-RSH-CAM": {"method": {"name": "DD-RSH-CAM supercell at one k-point, with the atoms relaxed from where r²SCAN left them after a search in PBEsol, and from its own state with a further hole, and corrected for its size, with r²SCAN's changes of energy in a larger supercell of 96 atoms", "program": "Our DFT code, after the semilocal runs in VASP 6.6.1, with our own scripts for the search, the relaxations and the size correction", "known_error": "As it's run here, against 16 measured levels of s and p elements on a site (13 in Si or Ge), this method was 0.10 eV off on average, or 10% of the gap (42% at worst), and mostly too high, where guessing mid-gap is 31% off. That passed our mark. It gave no value for 2 more. The tests of the method as it's run here weren't blind: the calculation, and our rules for which values count, were refined after results on those cases had been seen, though nothing was fitted to them."}, "values": {"host_band_gap_eV": 3.71, "stable_charges": [2, 1, -1, -2], "transition_levels": [{"charges": "+2/+1", "above_valence_band_eV": 1.39, "below_conduction_band_eV": 2.31}, {"charges": "+1/-1", "above_valence_band_eV": 2.26, "below_conduction_band_eV": 1.45}, {"charges": "-1/-2", "above_valence_band_eV": 3.07, "below_conduction_band_eV": 0.64}]}}}, "formation_energy_from_the_elements_in_mid_gap": {"about": "The guest comes from its element at 0 K, and any atom that it replaces returns to its own, so no compound limits their chemical potentials. The Fermi level is in the middle of HSE06's gap, and each method has its own lowest charge there. The elements have r²SCAN's structures and magnetic orders in each method, but for weak moments and moves worth under 0.05 eV, and any change that r²SCAN found in a larger supercell is added in each, unless the notes on HSE06 say otherwise. Unless it's noted otherwise, the r²SCAN and rev-vdW-DF2 values are VASP's, shifted by our DFT code's difference from it on single points in r²SCAN. The HSE06 value comes from the same code and supercells as its levels, with no dispersion forces. The rev-vdW-DF2 value comes from single points in VASP on r²SCAN's structures and spins, at each charge within 0.5 eV of the lowest in r²SCAN. HSE06's and rev-vdW-DF2's formation energies haven't been checked against measurements. The charge in mid-gap is +1 in r²SCAN, +1 in HSE06, 0 in rev-vdW-DF2.", "r²SCAN": {"program": "VASP, shifted towards our DFT code", "charge": 1, "energy_eV": 6.59}, "HSE06": {"program": "our DFT code", "charge": 1, "energy_eV": 6.57, "by_charge_with_fermi_level_at_valence_band_top_eV": {"+2": 4.08, "+1": 5.06, "−1": 8.55, "−2": 11.11}}, "rev-vdW-DF2": {"program": "VASP, shifted towards our DFT code", "charge": 0, "energy_eV": 6.04}, "agreement": {"on_the_sign": "they agree", "spread_eV": 0.55, "spread_as_percent_of_the_mean_size": 9}}, "explaining_quantities": {"about": "These are for the first supercell, and the charges that came out stable, except those whose energy is only an estimate. Each functional relaxes from the last one's structure, and stops once it's predicted to gain under 8 meV more (16 in r²SCAN, after its first step), so distances may be a few hundredths of an Å off its own minimum, or still the last one's. One k-point can split bonds that should be equal, by as much as 6% for a soft centre in a narrow gap, and so a splitting of that size doesn't show a real distortion. A guest's move off its site may be false too. Orbitals are Kohn–Sham ones at the supercell's one k-point, which misses the band edges, and count from that functional's own valence-band top with no correction for the cell's charge, so they aren't transition levels. The nearest atoms needn't all be bonded.", "host_band_edges_on_r²SCAN's_structure_with_the_mean_potentials_aligned": {"r²SCAN": {"valence_band_top_eV": 0.0, "conduction_band_bottom_eV": 2.4}, "HSE06": {"valence_band_top_eV": -0.42, "conduction_band_bottom_eV": 2.62}}, "host_static_permittivity_in_r²SCAN_principal_values": [8.8, 8.8, 8.8], "r²SCAN": {"moments_and_shares": "within VASP's atomic spheres", "nearest_atoms_of_the_replaced_atom_Å": {"S": [2.34, 2.34, 2.34], "Se": [2.43]}, "by_charge": {"+2": {"no_atom_moved_in_this_functional": true, "nearest_atoms_Å": {"S": [1.89, 1.89, 1.9], "Se": [2.09]}, "guest_off_its_site_Å": 0.03, "largest_move_of_a_host_atom_Å": 0.47, "the_cell's_moment_μB": 0, "highest_filled_orbital": {"eV": -0.57, "percent_on_the_guest": 0}, "lowest_empty_orbital": {"eV": 1.83, "percent_on_the_guest": 28}}, "+1": {"nearest_atoms_Å": {"S": [1.78, 1.78, 3.01], "Se": [1.97]}, "guest_off_its_site_Å": 0.65, "largest_move_of_a_host_atom_Å": 0.43, "the_cell's_moment_μB": 1, "moment_on_the_guest_μB": 0.42, "highest_filled_orbital": {"eV": 0.58, "percent_on_the_guest": 36}, "lowest_empty_orbital": {"eV": 2.24, "percent_on_the_guest": 46}}, "0": {"nearest_atoms_Å": {"S": [1.55], "Zn": [2.11, 2.13, 3.21]}, "guest_off_its_site_Å": 2.45, "largest_move_of_a_host_atom_Å": 1.28, "the_cell's_moment_μB": 0, "highest_filled_orbital": {"eV": -0.22, "percent_on_the_guest": 2}, "lowest_empty_orbital": {"eV": 1.27, "percent_on_the_guest": 16}}, "-1": {"nearest_atoms_Å": {"S": [1.59], "Zn": [2.03, 2.04, 3.14]}, "guest_off_its_site_Å": 2.66, "largest_move_of_a_host_atom_Å": 1.08, "the_cell's_moment_μB": 1, "moment_on_the_guest_μB": 0.14, "highest_filled_orbital": {"eV": 0.82, "percent_on_the_guest": 18}, "lowest_empty_orbital": {"eV": 1.81, "percent_on_the_guest": 16}}, "-2": {"nearest_atoms_Å": {"S": [1.64], "Zn": [1.97, 1.97, 3.1]}, "guest_off_its_site_Å": 2.73, "largest_move_of_a_host_atom_Å": 1.06, "the_cell's_moment_μB": 0, "highest_filled_orbital": {"eV": 1.5, "percent_on_the_guest": 20}, "lowest_empty_orbital": {"eV": 2.62, "percent_on_the_guest": 40}}}}, "HSE06": {"moments_and_shares": "Hirshfeld's and Voronoi's, in our DFT code", "nearest_atoms_of_the_replaced_atom_Å": {"S": [2.34, 2.34, 2.34], "Se": [2.42]}, "by_charge": {"+2": {"nearest_atoms_Å": {"S": [1.88, 1.88, 1.89], "Se": [2.06]}, "guest_off_its_site_Å": 0.04, "largest_move_of_a_host_atom_Å": 0.48, "the_cell's_moment_μB": 0, "highest_filled_orbital": {"eV": -0.59, "percent_on_the_guest": 0}, "lowest_empty_orbital": {"eV": 2.75, "percent_on_the_guest": 17}}, "+1": {"nearest_atoms_Å": {"S": [1.77, 1.78, 2.99], "Se": [1.95]}, "guest_off_its_site_Å": 0.66, "the_cell's_moment_μB": 1, "moment_on_the_guest_μB": 0.53, "highest_filled_orbital": {"eV": 0.64, "percent_on_the_guest": 34}, "lowest_empty_orbital": {"eV": 2.76, "percent_on_the_guest": 44}}, "-1": {"nearest_atoms_Å": {"S": [1.58], "Zn": [2.04, 2.06, 3.15]}, "guest_off_its_site_Å": 2.66, "largest_move_of_a_host_atom_Å": 1.06, "the_cell's_moment_μB": 1, "moment_on_the_guest_μB": 0.22, "highest_filled_orbital": {"eV": 0.88, "percent_on_the_guest": 20}, "lowest_empty_orbital": {"eV": 2.55, "percent_on_the_guest": 20}}, "-2": {"nearest_atoms_Å": {"S": [1.64], "Zn": [1.97, 1.98, 3.1]}, "guest_off_its_site_Å": 2.73, "largest_move_of_a_host_atom_Å": 1.06, "the_cell's_moment_μB": 0, "highest_filled_orbital": {"eV": 1.53, "percent_on_the_guest": 23}, "lowest_empty_orbital": {"eV": 3.47, "percent_on_the_guest": 43}}}}, "DD-RSH-CAM": {"moments_and_shares": "Hirshfeld's and Voronoi's, in our DFT code", "nearest_atoms_of_the_replaced_atom_Å": {"S": [2.34, 2.35, 2.35], "Se": [2.42]}, "by_charge": {"+2": {"nearest_atoms_Å": {"S": [1.87, 1.87, 1.88], "Se": [2.04]}, "guest_off_its_site_Å": 0.04, "largest_move_of_a_host_atom_Å": 0.5, "the_cell's_moment_μB": 0, "highest_filled_orbital": {"eV": -0.56, "percent_on_the_guest": 0}, "lowest_empty_orbital": {"eV": 3.31, "percent_on_the_guest": 16}}, "+1": {"nearest_atoms_Å": {"S": [1.76, 1.77, 2.95], "Se": [1.93]}, "guest_off_its_site_Å": 0.64, "the_cell's_moment_μB": 1, "moment_on_the_guest_μB": 0.54, "highest_filled_orbital": {"eV": 0.66, "percent_on_the_guest": 32}, "lowest_empty_orbital": {"eV": 3.48, "percent_on_the_guest": 43}}, "-1": {"nearest_atoms_Å": {"S": [1.57], "Zn": [2.06, 2.07, 3.13]}, "guest_off_its_site_Å": 2.65, "largest_move_of_a_host_atom_Å": 1.06, "the_cell's_moment_μB": 1, "moment_on_the_guest_μB": 0.24, "highest_filled_orbital": {"eV": 1.02, "percent_on_the_guest": 21}, "lowest_empty_orbital": {"eV": 3.32, "percent_on_the_guest": 20}}, "-2": {"nearest_atoms_Å": {"S": [1.63], "Zn": [1.99, 1.99, 3.09]}, "guest_off_its_site_Å": 2.71, "largest_move_of_a_host_atom_Å": 1.07, "the_cell's_moment_μB": 0, "highest_filled_orbital": {"eV": 1.76, "percent_on_the_guest": 24}, "lowest_empty_orbital": {"eV": 4.23, "percent_on_the_guest": 42}}}}}, "structure": {"host": {"relaxed_in": "r²SCAN", "relaxed_by": "our DFT code", "cell": {"a": 5.459}, "sites": [["Zn", "4e", 0.2564, 0.2564, 0.2564], ["Se", "1a", 0, 0, 0], ["S", "3c", 0, 0.5, 0.5]], "starting_structure": "an ordered model of a disordered alloy, made by putting other elements into a structure from the Materials Project or the Crystallography Open Database and relaxing it with the learned potential PET-OMat"}, "defect_in_r²SCAN": {"supercell_vectors_Å": [[-5.459, -5.459, 5.459], [-5.459, 5.459, 5.459], [-5.459, 0.0, -10.918]], "the_16_nearest_atoms_from_the_guest_by_charge_Å": {"+2": [["S", 1.07, 1.07, -1.13], ["S", -1.14, 1.07, 1.08], ["S", 1.07, -1.13, 1.08], ["Se", -1.22, -1.2, -1.2], ["Zn", 0.08, 2.61, 2.61], ["Zn", 2.61, 2.62, 0.11], ["Zn", 2.62, 0.11, 2.62], ["Zn", -0.13, 2.62, -2.77], ["Zn", 2.64, -2.76, -0.11], ["Zn", -0.12, -2.77, 2.65], ["Zn", -2.79, 2.63, -0.13], ["Zn", 2.63, -0.12, -2.82], ["Zn", -2.82, -0.11, 2.65], ["Zn", 0.04, -2.76, -2.8], ["Zn", -2.8, -2.76, 0.06], ["Zn", -2.81, 0.08, -2.78]], "+1": [["S", 0.79, 1.35, -0.85], ["S", 0.8, -0.86, 1.34], ["Se", -1.52, -0.88, -0.88], ["S", -1.86, 1.66, 1.7], ["Zn", 2.26, 0.26, -2.46], ["Zn", 2.31, -2.46, 0.27], ["Zn", -0.36, -2.43, -2.46], ["Zn", 2.23, 0.48, 2.95], ["Zn", 2.24, 2.98, 0.47], ["Zn", -0.51, -2.42, 3.0], ["Zn", -0.53, 3.01, -2.45], ["Zn", -3.15, -2.39, 0.46], ["Se", 3.71, -1.02, -1.05], ["Zn", -3.16, 0.46, -2.41], ["S", 0.89, -3.77, -1.02], ["S", 0.89, -1.0, -3.83]], "0": [["S", -0.23, -1.5, 0.35], ["Zn", -1.16, 1.07, -1.39], ["Zn", 1.38, 1.02, 1.27], ["Zn", 1.76, -2.01, -1.78], ["Se", -2.64, 2.39, -0.04], ["S", 0.1, 2.37, 2.67], ["S", 0.15, 2.39, -2.78], ["S", -2.57, -0.39, 2.62], ["Se", 2.84, 2.37, -0.08], ["S", -2.54, -0.31, -2.76], ["S", 2.82, -0.33, 2.61], ["Se", -2.53, -3.03, -0.07], ["S", 2.88, -0.33, -2.81], ["S", 0.15, -3.12, 2.69], ["Zn", -1.17, 3.79, 1.3], ["S", 0.1, -3.12, -2.86]], "-1": [["S", -0.09, -1.58, 0.19], ["Zn", -1.19, 0.91, -1.36], ["Zn", 1.23, 0.91, 1.34], ["Zn", 1.55, -2.16, -1.66], ["Se", -2.73, 2.22, -0.01], ["Se", 2.75, 2.23, -0.01], ["S", -0.02, 2.25, 2.77], ["S", 0.06, 2.26, -2.78], ["S", -2.64, -0.56, 2.65], ["S", -2.65, -0.49, -2.69], ["S", 2.67, -0.5, 2.68], ["S", 2.73, -0.52, -2.73], ["Zn", -1.31, 3.63, 1.37], ["Se", -2.64, -3.22, 0.05], ["Zn", 1.43, 3.69, -1.47], ["Zn", -1.32, 0.71, 4.01]], "-2": [["S", 0.26, -1.6, 0.28], ["Zn", -1.13, 0.74, -1.43], ["Zn", 1.08, 0.96, 1.34], ["Zn", 1.34, -2.26, -1.64], ["Se", -2.72, 2.11, -0.08], ["Se", 2.71, 2.16, -0.03], ["S", 0.02, 2.19, -2.85], ["S", -0.09, 2.26, 2.82], ["S", 2.61, -0.56, 2.64], ["S", -2.68, -0.65, 2.61], ["S", 2.61, -0.65, -2.76], ["S", -2.68, -0.6, -2.76], ["Zn", -1.39, 3.55, 1.35], ["Zn", 1.39, 3.6, -1.51], ["Se", -2.64, -3.29, 0.03], ["Zn", -1.36, 0.61, 3.98]]}}}, "notes": {"on all the methods": ["Charges from +2 to −4 were calculated, in a supercell of 48 atoms whose images lie 9.5 Å apart. There, at one mean-value k-point, away from Γ, VASP relaxed 127 defect structures with PBEsol, and then, with r²SCAN, the best at each charge that the defect held. A relaxation stops, often at its first step in the second functional, once it is predicted to gain under 4 meV more in the first or 8 meV in the second (16 after its first step), and that gain is counted. One that runs out of steps may have up to 50 meV left. The size correction (after Kumagai and Oba) uses a static permittivity of 8.8. Of the structures in PBEsol, 72 began from random distortions, at charges of +2, +1, 0, −1, −2 and −3. Where PBEsol left other forms near the best there, the lowest few were relaxed in r²SCAN too. Last, ten in PBEsol began from the best structure of a nearby charge, which led to a lower state at a charge of −2. That stage, with its finds carried to nearby charges, lowered the first supercell's own state by 0.34 eV at 0, 0.94 eV at −1, 0.98 eV at −2, 1.48 eV at −3 and 1.28 eV at −4.", "At a charge of −4 at least one starting structure didn't settle, or moved atoms too far out for this cell, and is left out.", "Only the nearest neighbours are listed, so longer bonds may be left out.", "Every value leaves out spin–orbit coupling, which in r²SCAN narrows the host's gap by 0.05 eV (2%).", "The host was relaxed with its symmetry kept. On a coarser k-mesh that both codes took, VASP's gap with the supercell's PAW files differs from our DFT code's in HSE06 by −0.020 eV (−0.7%), and in DD-RSH-CAM by −0.018 eV (−0.5%).", "DD-RSH-CAM's share of exact exchange comes from the electronic permittivity in r²SCAN, and wasn't made self-consistent. Fitted to the screening in the random-phase approximation on r²SCAN's bands, its inverse range is 1.28 Å⁻¹.", "The search can still miss a lower structure. In 91 settled defects of a random sample, twelve further random starting structures at each charge that they held lowered the least energy at some Fermi level by over 0.1 eV in 11, in r²SCAN's first supercell. The median of those falls was 0.4 eV (17% of the gap), and the largest 1.9 eV. Counting unstable charges too, 27 of 424 states fell by over 0.1 eV. This record's values include no such further random structures.", "At a charge of 0, the search's last stage replaced its earlier state, for a gain of under 0.5 eV. That earlier state could still be the lower in a larger supercell or a hybrid.", "To scale any error here, 0.1 eV is 3.3% of this crystal's gap in HSE06. The tests and other runs of ours that the methods' notes cite mostly used earlier builds of the programs."], "on r²SCAN": ["Aligned by the mean electrostatic potential, HSE06's valence-band top lies 0.42 eV below r²SCAN's, and its conduction-band bottom 0.21 eV above r²SCAN's, whose gap is 2.40 eV with the supercell's settings. Unless it is said below, a deep level stays put while those edges move, so its depth changes by that edge's shift.", "With r²SCAN, VASP also relaxed the states that are stable or nearly so in a larger supercell, of 96 atoms whose images lie 13.4 Å apart, and corrected them likewise. That changed their energies by −0.03 eV at +2, +0.01 eV at +1, +0.02 eV at 0, +0.01 eV at −1, −0.01 eV at −2 and +0.28 eV at −3. The results include those changes, while the structures and the relaxation that follows a capture are the first cell's. Any other charge takes the change of the nearest one that was repeated. Counting from the valence-band top, the first cell alone gave (+2/+1) at 0.72 eV; (+1/0) at 1.53 eV; (0/−1) at 1.60 eV; (−1/−2) at 2.60 eV; (−2/−3) at 2.94 eV.", "At a charge of +2, it has 3 S at 1.89 Å and 1 Se at 2.09 Å, where Zn had 3 S at 2.34 Å and 1 Se at 2.42 Å. At a charge of +1, with one unpaired electron and 74% of the atoms' spin on one C, it has 2 S at 1.78 Å and 1 Se at 1.97 Å, where Zn had 3 S at 2.34 Å and 1 Se at 2.42 Å (of which 1 S is now 3.01 Å away), and lies 0.7 Å off the site. At a charge of 0, it has 1 S at 1.55 Å, where Zn had 3 S at 2.34 Å and 1 Se at 2.42 Å (of which 1 Se is now 3.95 Å away and 2 S are now 3.69 to 4.12 Å away), and lies 2.4 Å off the site, and one S atom has moved 1.3 Å towards the defect's site. At a charge of −1, with one unpaired electron and 63% of the atoms' spin on one S and one C, it has 1 S at 1.59 Å, where Zn had 3 S at 2.34 Å and 1 Se at 2.42 Å (of which 1 Se is now 4.17 Å away and 2 S are now 3.79 to 4.34 Å away), and lies 2.7 Å off the site, and one S atom has moved 1.1 Å off its site. At a charge of −2, it has 1 S at 1.64 Å and 2 Zn at 1.97 Å, where Zn had 3 S at 2.34 Å and 1 Se at 2.42 Å (of which 1 Se is now 4.22 Å away and 2 S are now 3.80 to 4.46 Å away), and lies 2.7 Å off the site, and one S atom has moved 1.1 Å off its site.", "These energies put the crystal 8 meV per atom above its competing phases of other formulas, which is within the functional's error, so it is taken as level with them, which narrows the chemical potentials' range or fixes them.", "At a charge of 0 the defect can capture a hole from the valence-band top, which frees 1.54 eV. The atoms then rearrange, by 11.8 amu^½ Å in mass-weighted distance. An atom moves by 1.5 Å or more, even to the nearest copy of the final structure. Any error in HSE06's gap passes into these energies. With the atoms held, the captured hole's level lies near its band as the supercell's own run has that, which needn't be at the edge from which these energies count. So it may be mixed with that band's states, which would weaken the forces, and the relaxation energy, the phonons' energy, the Huang–Rhys factor, the barrier and any emission aren't settled. One pair of parabolas doesn't describe so long a move, so the phonons' energy, the Huang–Rhys factor and the barrier can't be trusted. In our tests of an earlier version of this method in GaN, emission peaks were 0.15 to 0.9 eV too low, or 4 to 26% of its gap.", "With the Fermi level at the valence-band top, the formation energy is 16.91 eV at a charge of −4. By these runs that charge is never stable, and in a larger cell the defect may not keep it.", "The size correction reaches 1.7 eV in the first supercell, so the energy at a charge of −3 is less sure. The charge 0 is stable by only 0.03 eV, which is within this method's error, so it may not be stable at all. HSE06 often makes so wide a gap too narrow, by a few tenths of an eV or, in the widest, by over 2 eV, so levels may lie further from one edge or both than is given, and one just inside the true gap may be missed. The edges' error also passes into the formation energies of charged states, and of those with a shallow or localised carrier.", "The chemical potentials rest on energies at 0 K in r²SCAN, by our DFT code, of the elements, the host and any competing phases, each relaxed within its symmetry and searched for lower magnetic states in small cells. Those phases were picked from lists of known and predicted crystals by earlier calculations and learned potentials' estimates, so one may have been missed. Unmeasured cells that seem to be only the host with a little of the guest weren't counted.", "At a charge of 0, −1 and −2 it has moved so far that it is really an interstitial beside a vacancy."], "on HSE06": ["Our DFT code then relaxed the perfect cell and nine of the defect's structures in HSE06, on the same lattice. The perfect cell's atoms moved by up to 0.01 Å, which gained 0.00 eV, and the defect's structures were given the same moves beforehand. The valence-band top and the gap of 3.03 eV are HSE06's by our DFT code for the crystal's own cell, whose atoms were relaxed likewise, but on a k-mesh and with its symmetry kept. That hardly changed the gap.", "At each structure's end our DFT code searched for a lower electronic state, with the net spin free. The atoms were held in that search, so it can miss a state that is lower only once they have moved. For the states that count it found none more than 0.03 eV lower.", "At a charge of 0 the defect was also relaxed from this hybrid's state at a charge of −1, with a further hole put on another S nearby, which gave no clearly lower state with that hole trapped.", "With r²SCAN, VASP also relaxed the states that are stable or nearly so in a larger supercell, of 96 atoms whose images lie 13.4 Å apart, and corrected them likewise. That changed their energies by −0.03 eV at +2, +0.01 eV at +1, +0.02 eV at 0, +0.01 eV at −1, −0.01 eV at −2 and +0.28 eV at −3. HSE06 wasn't run in that cell, and its energies at those charges are given the same changes. Any other charge takes the change of the nearest one that was repeated.", "As the Fermi level rises through the gap, the defect's charge goes from +2 to +1, then −1, then −2. (+2/+1) lies 0.98 eV above the valence-band top and 2.06 eV below the conduction-band bottom. (+1/−1) lies 1.75 eV above the valence-band top and 1.29 eV below the conduction-band bottom. It takes more than one electron at once (negative U), and there the charge 0 lies 0.15 eV higher. (−1/−2) lies 2.56 eV above the valence-band top and 0.47 eV below the conduction-band bottom.", "Counting from the valence-band top, the study from r²SCAN's energies, in the same gap, has (+2/+1) at 0.76 eV; (+1/0) at 1.54 eV; (0/−1) at 1.59 eV; (−1/−2) at 2.58 eV.", "At a charge of +2, it has 3 S at 1.88 Å and 1 Se at 2.06 Å, where Zn had 3 S at 2.34 Å and 1 Se at 2.42 Å. At a charge of +1, with one unpaired electron and 53% of the atoms' spin on one C, it has 2 S at 1.77 Å and 1 Se at 1.95 Å, where Zn had 3 S at 2.34 Å and 1 Se at 2.42 Å (of which 1 S is now 2.99 Å away), and lies 0.7 Å off the site. At a charge of −1, with one unpaired electron and 65% of the atoms' spin on one S and one C, it has 1 S at 1.58 Å, where Zn had 3 S at 2.34 Å and 1 Se at 2.42 Å (of which 1 Se is now 4.13 Å away and 2 S are now 3.77 to 4.31 Å away), and lies 2.7 Å off the site, and one S atom has moved 1.1 Å off its site. At a charge of −2, it has 1 S at 1.64 Å and 2 Zn at 1.98 Å, where Zn had 3 S at 2.34 Å and 1 Se at 2.42 Å (of which 1 Se is now 4.18 Å away and 2 S are now 3.78 to 4.43 Å away), and lies 2.7 Å off the site, and one S atom has moved 1.1 Å off its site.", "The defect's own relaxation in HSE06 gained 0.02 eV at +2, 0.02 eV at +1, 0.05 eV at 0, 0.03 eV at −1, 0.02 eV at −2, 0.02 eV at −3 and 0.02 eV at −4.", "The following capture's numbers are only for information, and aren't settled, since one of its two states isn't counted as stable. At a charge of −1 the defect can capture a hole from the valence-band top, which frees 1.60 eV. The atoms then move, by 3.3 amu^½ Å in mass-weighted distance, and give 0.59 eV to phonons, so the emission peaks at 1.01 eV. Of that relaxation, 0.11 eV is the correction for the cell's size, mostly for the ions' polarisation beyond it. The motion and its forces are only those within the cell. By the forces that set off that motion, the phonons' mean energy is 57 meV, and so the Huang–Rhys factor is 10. That makes the band 0.43 eV wide at half its height in the cold, and 0.48 eV at 300 K. The two states' parabolas cross 0.44 eV up, which is the classical barrier to capture without light. Any error in HSE06's gap passes into these energies. This capture is at the level (0/−1), 1.60 eV above the valence-band top and 1.44 eV below the conduction-band bottom. That isn't among the levels above, since the state at a charge of 0 misses being stable by 0.15 eV where it comes nearest. In that state, it has 1 S at 1.54 Å, where Zn had 3 S at 2.34 Å and 1 Se at 2.42 Å (of which 1 Se is now 3.86 Å away and 2 S are now 3.65 to 4.09 Å away), and lies 2.4 Å off the site, and one S atom has moved 1.3 Å towards the defect's site.", "HSE06 often makes so wide a gap too narrow, by a few tenths of an eV or, in the widest, by over 2 eV, so levels may lie further from one edge or both than is given, and one just inside the true gap may be missed.", "The search can miss holes that are trapped on separate anions, and the hybrid was given a further start for them only where its notes say so, on one choice of atoms. So a state with several holes may lie lower than any here, by some tenths of an eV or more, which would move or add levels on the valence band's side.", "At a charge of −1 and −2 it has moved so far that it is really an interstitial beside a vacancy."], "on DD-RSH-CAM": ["Our DFT code then relaxed the perfect cell and nine of the defect's structures in DD-RSH-CAM, on the same lattice. The perfect cell's atoms moved by up to 0.01 Å, which gained 0.00 eV, and the defect's structures were given the same moves beforehand. The valence-band top and the gap of 3.71 eV are DD-RSH-CAM's by our DFT code for the crystal's own cell, whose atoms were relaxed likewise, but on a k-mesh and with its symmetry kept. That widened the gap by 0.01 eV. DD-RSH-CAM's share of exact exchange falls from 100% at short range to 18% at long range, which is the inverse of the crystal's electronic permittivity, and is half way between at 0.4 Å.", "At each structure's end our DFT code searched for a lower electronic state, with the net spin free. The atoms were held in that search, so it can miss a state that is lower only once they have moved. For the states that count it found none more than 0.03 eV lower.", "At a charge of 0 the defect was also relaxed from this hybrid's state at a charge of −1, with a further hole put on another S nearby, which gave no clearly lower state with that hole trapped.", "With r²SCAN, VASP also relaxed the states that are stable or nearly so in a larger supercell, of 96 atoms whose images lie 13.4 Å apart, and corrected them likewise. That changed their energies by −0.03 eV at +2, +0.01 eV at +1, +0.02 eV at 0, +0.01 eV at −1, −0.01 eV at −2 and +0.28 eV at −3. DD-RSH-CAM wasn't run in that cell, and its energies at those charges are given the same changes. Any other charge takes the change of the nearest one that was repeated.", "As the Fermi level rises through the gap, the defect's charge goes from +2 to +1, then −1, then −2. (+2/+1) lies 1.39 eV above the valence-band top and 2.31 eV below the conduction-band bottom. (+1/−1) lies 2.26 eV above the valence-band top and 1.45 eV below the conduction-band bottom. It takes more than one electron at once (negative U), and there the charge 0 lies 0.23 eV higher. (−1/−2) lies 3.07 eV above the valence-band top and 0.64 eV below the conduction-band bottom.", "Counting from the valence-band top, the study from r²SCAN's energies, in HSE06's gap of 3.0 eV, has (+2/+1) at 0.76 eV; (+1/0) at 1.54 eV; (0/−1) at 1.59 eV; (−1/−2) at 2.58 eV. That puts (+2/+1) 2.27 eV, (+1/0) 1.50 eV, (0/−1) 1.44 eV and (−1/−2) 0.45 eV below HSE06's conduction-band bottom.", "At a charge of +2, it has 3 S at 1.87 Å and 1 Se at 2.04 Å, where Zn had 3 S at 2.35 Å and 1 Se at 2.42 Å. At a charge of +1, with one unpaired electron and 54% of the atoms' spin on one C, it has 2 S at 1.77 Å and 1 Se at 1.93 Å, where Zn had 3 S at 2.35 Å and 1 Se at 2.42 Å (of which 1 S is now 2.95 Å away), and lies 0.6 Å off the site. At a charge of −1, with one unpaired electron and 67% of the atoms' spin on one S and one C, it has 1 S at 1.57 Å, where Zn had 3 S at 2.35 Å and 1 Se at 2.42 Å (of which 1 Se is now 4.10 Å away and 2 S are now 3.73 to 4.29 Å away), and lies 2.7 Å off the site, and one S atom has moved 1.1 Å towards the defect's site. At a charge of −2, it has 1 S at 1.63 Å and 1 Zn at 1.99 Å, where Zn had 3 S at 2.35 Å and 1 Se at 2.42 Å (of which 1 Se is now 4.15 Å away and 2 S are now 3.74 to 4.41 Å away), and lies 2.7 Å off the site, and one S atom has moved 1.1 Å off its site.", "The defect's own relaxation in DD-RSH-CAM gained 0.05 eV at +2, 0.04 eV at +1, 0.09 eV at 0, 0.06 eV at −1, 0.05 eV at −2, 0.05 eV at −3 and 0.06 eV at −4.", "The following capture's numbers are only for information, and aren't settled, since one of its two states isn't counted as stable. At a charge of −1 the defect can capture a hole from the valence-band top, which frees 2.03 eV. The atoms then move, by 3.4 amu^½ Å in mass-weighted distance, and give 0.64 eV to phonons, so the emission peaks at 1.39 eV. Of that relaxation, 0.12 eV is the correction for the cell's size, mostly for the ions' polarisation beyond it. The motion and its forces are only those within the cell. By the forces that set off that motion, the phonons' mean energy is 61 meV, and so the Huang–Rhys factor is 10. That makes the band 0.46 eV wide at half its height in the cold, and 0.51 eV at 300 K. The two states' parabolas cross 0.76 eV up, which is the classical barrier to capture without light. Any error in DD-RSH-CAM's gap passes into these energies. This capture is at the level (0/−1), 2.03 eV above the valence-band top and 1.68 eV below the conduction-band bottom. That isn't among the levels above, since the state at a charge of 0 misses being stable by 0.23 eV where it comes nearest. In that state, it has 1 S at 1.53 Å, where Zn had 3 S at 2.35 Å and 1 Se at 2.42 Å (of which 1 Se is now 3.82 Å away and 2 S are now 3.62 to 4.05 Å away), and lies 2.4 Å off the site, and one S atom has moved 1.3 Å towards the defect's site, and one S and one Se have formed a bond of 2.70 Å.", "The search can miss holes that are trapped on separate anions, and the hybrid was given a further start for them only where its notes say so, on one choice of atoms. So a state with several holes may lie lower than any here, by some tenths of an eV or more, which would move or add levels on the valence band's side.", "At a charge of −1 and −2 it has moved so far that it is really an interstitial beside a vacancy."]}, "run_times": ["HSE06 single point, with a search for lower states, in our DFT code, 2 runs (48 atoms): 104 to 348 s each on 8 vCPUs (Intel Xeon).", "HSE06 relaxation, with a search for lower states, in our DFT code, 10 runs (48 atoms): 97 to 1,005 s each on 8 vCPUs (AMD EPYC, Intel Xeon).", "HSE06 band edges of the host in our DFT code, 2 runs (8 atoms): 11 s each on 16 vCPUs (AMD EPYC).", "HSE06 relaxation of the host's own cell in our DFT code (8 atoms): 12 s on 8 vCPUs (AMD EPYC).", "DD-RSH-CAM single point, with a search for lower states, in our DFT code, 2 runs (48 atoms): 83 to 192 s each on 8 vCPUs (AMD EPYC).", "DD-RSH-CAM relaxation, with a search for lower states, in our DFT code, 10 runs (48 atoms): 142 to 2,696 s each on 8 vCPUs (AMD EPYC, Intel Xeon).", "DD-RSH-CAM band edges of the host in our DFT code, 2 runs (8 atoms): 13 to 14 s each on 16 vCPUs (AMD EPYC).", "DD-RSH-CAM relaxation of the host's own cell in our DFT code (8 atoms): 11 s on 8 vCPUs (AMD EPYC).", "HSE06 single point of a reference in our DFT code, 2 runs (2 to 4 atoms): 16 to 23 s each on 8 vCPUs (AMD EPYC).", "r²SCAN single point, with a search for lower states, in our DFT code, 6 runs (48 atoms): 32 to 60 s each on 8 vCPUs (AMD EPYC, Intel Xeon).", "r²SCAN single point of a reference in our DFT code, 2 runs (2 to 4 atoms): 4 to 5 s each on 8 vCPUs (AMD EPYC).", "G₀W₀ of the host in our DFT code (8 atoms): 8 s on 16 vCPUs (AMD EPYC).", "G₀W₀ of a doped supercell in our DFT code, 3 runs (48 atoms): 52 to 140 s each on 16 vCPUs (AMD EPYC)."]}